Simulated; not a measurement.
{"step": "CH3C(C)CH* → CH3CC* + CH*", "face": "Ru(10-11)", "about": "Part of a network of reactions for the thermal atomic layer deposition of Ru on itself. The slab was cut from the crystal at rev-vdW-DF2's lattice (a = 2.711, c = 4.276 Å), and is 6.5 Å thick, with its lowest 50% of atoms held. In rev-vdW-DF2 its surface energy is 10% above that of the lowest face that was tried, (0001). In rev-vdW-DF2's tests of this slab with Cl, CO and an adatom, a finer k-mesh than the energies' moved an energy of adsorption by up to 0.02 eV (1.0%), a wider cell (where the site was the same) by 0.008 eV (0.4%), and more held layers by 0.09 eV (4.8%), where the percentages are of those energies' mean size.", "method": "Plane-wave PAW DFT in our DFT code. rev-vdW-DF2 made the structures and vibrations, from starts that learned potentials proposed, and r²SCAN+rVV10, optB88-vdW and RPBE are single points on those structures. optB88-vdW is close kin to rev-vdW-DF2, so their agreement shows little, and RPBE has no dispersion, so it binds large fragments too weakly. A star marks what is adsorbed. Each fragment is alone in its cell on a clean face, where a film that grows is crowded and rough. Energies are electronic, with no zero-point energy unless they say so. The slab is Ru56, with its lowest 28 atoms held, in a cell of 0.93 nm² by 22.5 Å, with a dipole correction. Its k-mesh is 2×2 shifted for structures and 3×3 for energies, which are extrapolated from a Gaussian smearing of 0.2 eV. Each energy had a search for lower electronic states. rev-vdW-DF2's also tested for a magnet, and the other methods have spin only where it found one. Wavenumbers are with the slab held still, so by the reduced mass the stretch of a bond to one of its atoms is too low, by up to about half where that atom is much the lighter. Reactants and products are each at their lowest found, and apart, from runs that aren't among those timed here. Atoms count as bonded within 1.22 times the sum of their covalent radii plus 0.1 Å, and hollows of different stacking aren't told apart.", "search": "The learned potential PET-MAD began 18 scans and 40 guesses with the bonds half made, and refined the lowest, which it also tried at 24 other places. Another learned potential climbed from 32 copies of the lowest tops. DFT tried 1 of the lowest paths, and a lower one may exist. Moves between sites and conformers are taken to be faster than the step. One calculator jumped between all these structures, which is the likely cause of any warning on its trajectory's energy.", "known_errors": ["Against 15 barriers of small molecules on Ru, Rh, Ir and NiAl, derived from measurements (three are those of functionals that match molecular beams, one of them RPBE), the mean absolute error was 0.41 eV (46% of the mean size) in rev-vdW-DF2, 0.50 (55%) in r²SCAN+rVV10, 0.35 (39%) in optB88-vdW and 0.16 (18%) in RPBE. On average rev-vdW-DF2 put the 7 from the gas 0.56 eV (77%) too low, the 5 splittings on the surface 0.29 eV (31%) too low and the 3 recombinations 0.28 eV (22%) too high. In rev-vdW-DF2, 29 differences between them of over 0.2 eV (0.87 on average) were 58% off, and 86% had the right sign. So rev-vdW-DF2 missed our pass mark (0.2 eV and 25%, with differences under 50% off and 85% right in sign). RPBE met it. Trends between faces are barely tested. No measured case had a halogen, a precursor or a large ligand, or was on Mo or a silicide.", "A random 162 steps were searched again on PET-MAD alone, about three times as hard and from another seed. In rev-vdW-DF2 its top was over 0.1 eV lower (about 14% of a typical barrier) in 24, and that much higher in 11. Only 10 of the lower ones were converged saddles that lead to the products, and those were at most 0.5 eV lower.", "As a test of the program alone, VASP made r²SCAN+rVV10 single points on the same structures for 1099 steps of smaller fragments without spin. Its barriers differed from our DFT code's by a mean 0.004 eV (0.6% of their mean size), and by at most 0.03."], "outcome": "The top is a saddle that was converged on DFT's forces, with a negative curvature along its mode. DFT relaxations from its two sides gave the structures before and after it. Those could stop at 0.05 eV/Å, so either may be a shelf and no true minimum.", "top_above_the_reactants_eV": {"rev-vdW-DF2": 0.59, "r²SCAN+rVV10": 0.63, "optB88-vdW": 0.64, "RPBE": 0.66, "range": "0.07 eV, 11% of their mean size (0.05 eV without RPBE)"}, "reaction_energy_eV": {"rev-vdW-DF2": -0.68, "r²SCAN+rVV10": -0.74, "optB88-vdW": -0.68, "RPBE": -0.66, "range": "0.08 eV, 12% of their mean size (0.06 eV without RPBE)", "signs": "agree"}, "rates": {"about": "By transition-state theory, at kT/h over the highest in free energy of the top and the two sides, with no tunnelling, diffusion or count of equivalent paths. Where two fragments meet, a constant is per site, and is to be multiplied by both coverages. The adsorbate's atoms vibrate harmonically on a rigid slab, with imaginary modes and those under 50 cm⁻¹ raised to that, which understates the entropy of what is loosely bound.", "°C": [200, 300, 400], "forward": {"rev-vdW-DF2_zero_point_change_to_the_top_eV": -0.07, "rev-vdW-DF2_prefactor_over_the_top_at_300_°C_per_s": "3.9e+12", "log10_rate_constant_per_s": {"rev-vdW-DF2": [7.0, 8.0, 8.8], "r²SCAN+rVV10": [6.6, 7.7, 8.5], "optB88-vdW": [6.5, 7.6, 8.4], "RPBE": [6.3, 7.4, 8.2], "range": [0.7, 0.6, 0.6], "range_without_RPBE": [0.5, 0.4, 0.4]}}, "backward": {"rev-vdW-DF2_zero_point_change_to_the_top_eV": 0.0, "rev-vdW-DF2_prefactor_over_the_top_at_300_°C_per_s": "6.3e+12", "log10_rate_constant_per_s": {"rev-vdW-DF2": [-0.8, 1.6, 3.3], "r²SCAN+rVV10": [-1.9, 0.7, 2.5], "optB88-vdW": [-1.3, 1.1, 2.9], "RPBE": [-1.3, 1.2, 2.9], "range": [1.1, 0.9, 0.8], "range_without_RPBE": [1.1, 0.9, 0.8]}}}, "in_rev-vdW-DF2": {"apart": {"CH3C(C)CH*": "C to 4 Ru; C to 2 Ru; C to 3 Ru", "CH*": "C to 4 Ru", "CH3CC*": "C to 4 Ru; C to 2 Ru"}, "along_the_path": {"before": {"eV_against_the_top_on_the_structures_mesh": -0.24, "parting_C2–C3_Å": 1.46, "bonded": "C to 4 Ru; C to 1 Ru; C to 2 Ru"}, "top": {"eV_against_the_top_on_the_structures_mesh": 0.0, "parting_C2–C3_Å": 1.84, "bonded": "C to 4 Ru (×2); C to 2 Ru"}, "after": {"eV_against_the_top_on_the_structures_mesh": -0.93, "parting_C2–C3_Å": 3.15, "bonded": "C to 4 Ru (×2); C to 2 Ru"}}, "at_the_top": {"bonds_to_the_slab_Å": {"C1–Ru(s)": [2.07, 2.1, 2.15, 2.21], "C2–Ru(s)": [2.15, 2.25], "C3–Ru(s)": [2.15, 2.18, 2.19, 2.22]}, "own_bonds_Å": {"C1–C2": 1.4, "C2–C3": 1.84, "C3–H4": 1.1, "C2–C5": 1.5, "C5–H6": 1.1, "C5–H7": 1.1, "C5–H8": 1.1}, "bader_charge_e": -1.04, "bader_charges_e": {"C1": -0.53, "C2": -0.19, "C3": -0.54, "H4": 0.07, "C5": 0.06, "H6": 0.04, "H7": 0.03, "H8": 0.02}, "work_function_eV": {"clean": 5.2, "with_it": 4.52}, "d_band_centre_of_the_bonded_atoms_when_clean_eV": -1.38, "largest_move_of_a_slab_atom_Å": 0.11, "wavenumbers_cm-1": "349i 99 110 182 307 345 362 367 390 485 517 716 897 971 993 1036 1338 1346 1420 1423 2916 2937 3002 3020", "structure_Å": "C1 0.00 0.00 0.85; C2 0.21 1.13 1.65; C3 0.02 2.84 1.00; H4 0.13 3.29 2.00; C5 0.43 1.16 3.13; H6 0.95 0.24 3.44; H7 -0.53 1.20 3.66; H8 1.04 2.02 3.44; Ru(s) 1.27 1.48 -0.18; Ru(s) 1.28 -1.25 -0.24; Ru(s) -1.39 1.47 0.11; Ru(s) -1.39 -1.31 0.05; Ru(s) 1.28 4.17 -0.24; Ru(s) -1.38 4.20 0.02"}}, "run_times": ["a search for a fragment's poses with the learned potential PET-MAD (64 atoms): 300 s on 16 vCPUs (Intel Xeon).", "a search for a step's saddles with the learned potential PET-MAD (64 atoms): 657 s on 16 vCPUs (AMD EPYC).", "rev-vdW-DF2 search for a saddle and its ends in our DFT code, with the learned potential PET-MAD choosing the steps (64 atoms): 655 s on 16 vCPUs (Intel Xeon).", "rev-vdW-DF2 relaxation of a slab in our DFT code (56 atoms): 27 s on 16 vCPUs (AMD EPYC).", "rev-vdW-DF2 single point on a slab in our DFT code, with a search for lower electronic states, 3 runs (56 to 64 atoms): 19 to 255 s each on 16 vCPUs (AMD EPYC).", "r²SCAN+rVV10 single point on a slab in our DFT code, with a search for lower electronic states, 2 runs (56 to 64 atoms): 134 to 157 s each on 16 vCPUs (AMD EPYC).", "optB88-vdW single point on a slab in our DFT code, with a search for lower electronic states, 2 runs (56 to 64 atoms): 45 to 63 s each on 16 vCPUs (AMD EPYC, Intel Xeon).", "RPBE single point on a slab in our DFT code, with a search for lower electronic states, 2 runs (56 to 64 atoms): 24 to 65 s each on 16 vCPUs (AMD EPYC, Intel Xeon).", "searches for saddles and their ends with a learned potential, and not DFT (64 atoms): 12 s on one shared H100.", "rev-vdW-DF2 force constants of an adsorbate by finite differences in our DFT code, 2 runs (64 atoms): 243 to 365 s each on 16 vCPUs (AMD EPYC)."]}